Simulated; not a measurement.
{"formula": "Ag3Zn3Al2", "space_group": "C2/m", "property": "Bader charges", "method": {"name": "r²SCAN, with Bader's analysis of the density", "program": "our DFT code", "known_error": "In our tests on over 100 crystals, our DFT code's and VASP's mean charges of an element differed by 0.01 e in the median, and by about 0.3 e at most, in perchlorates, where our DFT code's match a calculation with all the electrons."}, "notes": ["Sites are numbered by element in the order of the structure's list, and are given only where an element's atoms differ by 0.05 e or more.", "A Bader charge is not an oxidation state: in a salt it's usually smaller, and in an alloy it also counts how the atoms share the space.", "Our own script averages the atoms' charges, and gives any maximum of the density on a bond between two like atoms of a non-metal or metalloid to those atoms.", "Electrons between the atoms, as in an electride, count as an atom's unless the density has a maximum there."], "structure": {"cell": {"a": 12.157, "b": 4.551, "c": 5.014, "beta": 113.15}, "sites": [["Ag", "2a", 0, 0, 0], ["Ag", "4i", 0.1329, 0, 0.5958], ["Zn", "2d", 0, 0.5, 0.5], ["Zn", "4i", 0.3779, 0, 0.8201], ["Al", "4i", 0.2475, 0, 0.1815]], "relaxed_in": "r²SCAN", "starting_structure": "a calculated one from the Alexandria database"}, "values": {"mean_charges_e": {"Ag": -0.66, "Zn": -0.01, "Al": 1.01}, "charges_of_unlike_sites_e": {"Ag1": -0.42, "Ag2": -0.79, "Zn1": 0.07, "Zn2": -0.05}, "mean_basin_volumes_Å3": {"Ag": 19.7, "Zn": 15.1, "Al": 11.6}}, "ground_state": {"method": "r²SCAN", "program": "our DFT code", "energy_above_hull_meV_per_atom": 58, "magnetic_order": "none"}, "run_times": {"this_property": ["Our DFT code, r²SCAN single point with Bader charges (8 atoms, 768 k-points): 13 s on 16 vCPUs (AMD EPYC)."]}}